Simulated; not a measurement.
{"formula": "Sc2ZrSb3", "space_group": "I4/mmm", "property": "Mössbauer parameters", "of": {"nucleus": "121Sb"}, "method": {"name": "r²SCAN+rVV10", "program": "dft", "known_error": "In our tests its isomer shifts missed 16 measured ones by 0.5 mm/s on average, and its quadrupole couplings missed 83 measured ones of various elements, three of them Sb's, by 10% in the median."}, "notes": ["The parameters are for atoms at rest. Velocities are for the γ ray of 37.13 keV. The coupling is eQVzz, for the ground level's tabulated quadrupole moment Q of −543 mb (Stone, IAEA, INDC(NDS)-0833, 2021). A site's number counts its element's sites in the structure's order.", "The isomer shift is against InSb, from the density at the nucleus by a straight line that is fitted to the measured shifts of 16 sites. In our tests that line put InSb itself at +0.47 mm/s, and not at zero. How well it ranks similar crystals hasn't been tested.", "Spin–orbit coupling is left out, which can move the gradients at and beside Sb. In our tests it moved some heavy elements' by next to nothing, and Bi's in Bi₂Se₃ by over half."], "caution": "Some of these results are doubtful; see the notes after them.", "structure": {"cell": {"a": 4.132, "c": 17.512}, "sites": [["Sc", "4e", 0, 0, 0.3333], ["Zr", "2a", 0, 0, 0], ["Sb", "2b", 0, 0, 0.5], ["Sb", "4e", 0, 0, 0.1668]], "relaxed_in": "r²SCAN+rVV10", "starting_structure": "a calculated one from the Alexandria database"}, "values": {"sites": {"Sb1": {"isomer_shift_mm_per_s": 1.53, "quadrupole_coupling_mm_per_s": 0.37, "Vzz_1e21_V_per_m2": -0.84, "asymmetry": 0, "Vzz_axis": "along c (towards a neighbouring Sc)"}, "Sb2": {"isomer_shift_mm_per_s": 1.42, "quadrupole_coupling_mm_per_s": -0.06}}, "mean_isomer_shift_mm_per_s": 1.46}, "ground_state": {"method": "r²SCAN+rVV10", "program": "dft", "energy_above_hull_meV_per_atom": 33, "magnetic_order": "none"}, "notes_on_the_results": {"notes": ["At Sb1, a coarser mesh of k-points changes the quadrupole coupling by 0.04 mm/s.", "At Sb2, a coarser mesh of k-points changes the quadrupole coupling by 0.03 mm/s.", "So its gradient, in 10²¹ V/m², isn't given as a value: Vzz = +0.139 along c (along its bonds to Sc and Zr) and η = 0.", "By Löwdin's projections, Sb1's valence shell holds 1.55 s and 3.91 p electrons, of which the p orbital along the axis of Vzz holds 1.33 electrons, and the two across it 1.29 each on average; Sb2's valence shell holds 1.59 s and 4.04 p electrons, of which the p orbital along the axis of Vzz holds 1.33 electrons, and the two across it 1.35 each on average. These counts move charge from anions to cations, so they compare only between sites with like neighbours, and to about 0.03 electron. In our tests an imbalance of under 0.2 electron followed the gradient poorly. In a few test crystals an s electron was worth about −19 mm/s of shift, and a p electron +1."]}, "run_times": {"this_property": ["r²SCAN+rVV10 single point with electric field gradients, 2 runs (6 atoms): 6 s (1,600 k-points) and 8 s (2,700 k-points) on 16 vCPUs (AMD EPYC).", "r²SCAN+rVV10 single point (6 atoms, 576 k-points): 14 s on 4 vCPUs (AMD EPYC).", "Together these used 4.7 vCPU-minutes."]}}